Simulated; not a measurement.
{"formula": "Mg3Pd2Sn", "space_group": "P4/mmm", "property": "Bader charges", "method": {"name": "r²SCAN, with Bader's analysis of the density", "program": "our DFT code", "known_error": "In our tests on over 100 crystals, our DFT code's and VASP's mean charges of an element differed by 0.01 e in the median, and by about 0.3 e at most, in perchlorates, where our DFT code's match a calculation with all the electrons."}, "notes": ["A Bader charge is not an oxidation state: in a salt it's usually smaller, and in an alloy it also counts how the atoms share the space.", "Our own script averages the atoms' charges, and gives any maximum of the density on a bond between two like atoms of a non-metal or metalloid to those atoms.", "Electrons between the atoms, as in an electride, count as an atom's unless the density has a maximum there.", "The values leave out spin–orbit coupling."], "values": {"mean_charges_e": {"Mg": 1.56, "Pd": -1.83, "Sn": -1.0}, "mean_basin_volumes_Å3": {"Mg": 6.2, "Pd": 28.4, "Sn": 34.2}}, "structure": {"cell": {"a": 3.111, "c": 11.323}, "sites": [["Mg", "1a", 0, 0, 0], ["Mg", "2g", 0, 0, 0.2877], ["Pd", "2h", 0.5, 0.5, 0.1457], ["Sn", "1d", 0.5, 0.5, 0.5]], "relaxed_in": "r²SCAN", "starting_structure": "a calculated one from the Alexandria database"}, "ground_state": {"method": "r²SCAN", "program": "our DFT code", "energy_above_hull_meV_per_atom": 43, "magnetic_order": "none"}, "run_times": {"this_property": ["Our DFT code, r²SCAN single point with Bader charges (6 atoms, 726 k-points): 13 s on 4 vCPUs (AMD EPYC)."]}}